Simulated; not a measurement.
{"formula": "Cs3Zn2CoF9", "space_group": "R-3m", "property": "effective masses", "method": {"name": "r²SCAN+U without spin–orbit coupling or phonons, as the bare bands' conductivity masses, averaged over each edge's carriers at 300 K", "program": "The DFT code and BoltzTraP2 26.3.1"}, "notes": ["A carrier's mass is the harmonic mean over directions.", "The distance to the next band is the least at one k-point, among the states within 0.1 eV of the edge.", "A density-of-states mass is that of one band with both spins which would hold as many carriers.", "The moments are held in their order, which a real crystal may have lost at 300 K. Another order, even of nearly the same energy, can halve or double a heavy mass.", "Values are capped at 50 mₑ. A heavier mass is only rough, and the interpolation's noise can make it far too light.", "These masses can depend strongly on the U, and with the same U two codes differed by a quarter in one of our tests. Real carriers in such a crystal may hop as small polarons, which are left out.", "Coordinates of k are in the reciprocal axes of the conventional cell.", "The remaining notes are on the crystal's structure and ground state.", "In our tests on five chlorides and bromides, the gap in r²SCAN with a U was up to 1.5 eV too narrow. We have tested no fluoride, whose gap may be several eV too narrow.", "r²SCAN+U can choose the wrong magnetic order, or give one to a crystal that really has none."], "caution": "Some of these results are doubtful; see the notes after them.", "structure": {"cell": {"a": 6.18, "c": 22.492}, "sites": [["Cs", "3a", 0, 0, 0], ["Cs", "6c", 0, 0, 0.2131], ["Zn", "6c", 0, 0, 0.3775], ["Co", "3b", 0, 0, 0.5], ["F", "9e", 0.5, 0, 0], ["F", "18h", 0.1437, 0.8563, 0.56]], "relaxed_in": "r²SCAN+U (U = 2.3 eV on Co)", "starting_structure": "a calculated one, made by putting other elements into a structure from the Materials Project or the Crystallography Open Database and relaxing it with the learned potential PET-OMat"}, "values": {"electron_mass_mₑ": 12, "electron_masses_by_direction_mₑ": {"in the ab plane": 14, "along c": 10}, "electron_density_of_states_mass_mₑ": 3.0, "effective_density_of_conduction_states_at_300_K_per_cm3": 1.3e+20, "conduction_bottom_at": "Γ", "distance_to_the_next_conduction_band_of_its_spin_eV": 0.45, "distance_to_the_conduction_bottom_of_the_other_spin_eV": 0.32, "hole_mass_mₑ": "over 50", "hole_masses_by_direction_mₑ": {"in the ab plane": "over 50", "along c": "over 50"}, "hole_density_of_states_mass_mₑ": 25, "effective_density_of_valence_states_at_300_K_per_cm3": 3.2e+21, "valence_top_at": "zone-boundary point k = (0, 0.5, 1)", "distance_to_the_next_valence_band_of_its_spin_eV": 0.0, "distance_to_the_valence_top_of_the_other_spin_eV": 0.76}, "ground_state": {"method": "r²SCAN+U", "program": "dft", "energy_above_hull_meV_per_atom": 8, "magnetic_order": "ferromagnetic", "kind_of_order_is_decided_in_this_method": false}, "notes_on_the_results": {"notes": ["Holes, whose edge lies at the zone-boundary point k = (0, 0.5, 1): 170 mₑ in the ab plane and 92 along c, with a harmonic mean of 130. Their density-of-states mass, that of one band with both spins which would hold as many carriers as all their valleys do, is 25.1 mₑ. At the edge's own wavevector, the next band of its spin lies 0.05 eV lower. Among the states within 0.1 eV of the edge, that vertical distance falls to zero. The other spin's edge lies about 0.76 eV lower.", "The remaining notes are on the crystal's structure and ground state.", "The magnetic order is undecided, since the lowest states are too close to rank with confidence.", "The gap depends on the order: in r²SCAN+U and on the same k-points, another state, with opposed spins and no net moment, has a gap that is 0.05 eV wider."], "on_the_method": {"known_error": "We have no test on magnets or on bands as narrow as its electrons' and holes', whose masses depend strongly on the functional and the U, and whose real carriers often hop as small polarons."}}, "run_times": {"this_property": ["r²SCAN+U single point with band energies, 4 runs (15 atoms, 200 k-points, spin-polarised): from 15 s (bands at 32 k-points) to 97 s (bands at 320 k-points) on 16 vCPUs (Intel Xeon), summing to 3.2 min.", "BoltzTraP2, band interpolation and Boltzmann transport (15 atoms, 5 bands, 48 irreducible k-points): 6 s on 4 vCPUs (Intel Xeon).", "Together these used 51 vCPU-minutes."]}}